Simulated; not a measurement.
{"formula": "PdAg5Au4", "space_group": "P4/mmm", "property": "Bader charges", "method": {"name": "r²SCAN, with Bader's analysis of the density", "program": "our DFT code", "known_error": "In our tests on over 100 crystals, our DFT code's and VASP's mean charges of an element differed by 0.01 e in the median, and by about 0.3 e at most, in perchlorates, where our DFT code's match a calculation with all the electrons."}, "notes": ["A Bader charge is not an oxidation state: in a salt it's usually smaller, and in an alloy it also counts how the atoms share the space.", "Our own script averages the atoms' charges, and gives any maximum of the density on a bond between two like atoms of a non-metal or metalloid to those atoms.", "Electrons between the atoms, as in an electride, count as an atom's unless the density has a maximum there.", "The values leave out spin–orbit coupling."], "values": {"mean_charges_e": {"Pd": -0.16, "Ag": 0.2, "Au": -0.21}, "mean_basin_volumes_Å3": {"Pd": 16.6, "Ag": 15.7, "Au": 18.9}}, "structure": {"cell": {"a": 2.889, "c": 20.464}, "sites": [["Pd", "1a", 0, 0, 0], ["Ag", "1d", 0.5, 0.5, 0.5], ["Ag", "2h", 0.5, 0.5, 0.0944], ["Ag", "2h", 0.5, 0.5, 0.2969], ["Au", "2g", 0, 0, 0.1955], ["Au", "2g", 0, 0, 0.3984]], "relaxed_in": "r²SCAN", "starting_structure": "a calculated one from the Alexandria database"}, "ground_state": {"method": "r²SCAN", "program": "our DFT code", "energy_above_hull_meV_per_atom": 18, "magnetic_order": "none"}, "run_times": {"this_property": ["Our DFT code, r²SCAN single point with Bader charges (10 atoms, 576 k-points): 30 s on 4 vCPUs (AMD EPYC)."]}}